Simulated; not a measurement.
{"formula": "MgCd3S4", "space_group": "P-43m", "property": "point defect", "of": {"defect": "Li on Cd's site"}, "method": {"name": "HSE06 supercell at one k-point, with the atoms held where r²SCAN+rVV10 left them after a search in PBEsol, and corrected for its size", "program": "VASP 6.6.1, with our DFT code for the band gap and the permittivities, and pydefect 0.10.1 for the correction", "known_error": "Only two deep acceptors' levels were checked, which were 0.06 and 0.13 eV deeper than measured; it binds localised holes less deeply than our study in r²SCAN, by up to 2 eV in the widest gaps."}, "notes": ["Charges from +3 to −1 were calculated, in a supercell of 48 atoms whose images lie 10.0 Å apart. There, at one mean-value k-point, away from Γ, VASP relaxed 15 defect structures with PBEsol, and then, with r²SCAN+rVV10, the best at each charge that the defect held. A relaxation stops, often at its first step in the second functional, once it is predicted to gain under 4 meV more in the first or 8 meV in the second, and that gain is counted. One that runs out of steps may have up to 50 meV left. The size correction (after Kumagai and Oba) uses a static permittivity of 8.1.", "This Li has no valence electron left to give once the defect's charge is −1, so at +1 the further holes are on the host's atoms. Only the nearest neighbours are listed, so longer bonds may be left out.", "The remaining notes are on the crystal's structure and ground state.", "The gap in r²SCAN+rVV10 is typically 20 to 30% too narrow, by our tests."], "caution": "Some of these results are doubtful; see the notes after them.", "structure": {"cell": {"a": 5.798}, "sites": [["Mg", "1a", 0, 0, 0], ["Cd", "3c", 0, 0.5, 0.5], ["S", "4e", 0.2435, 0.2435, 0.2435]], "relaxed_in": "r²SCAN+rVV10", "starting_structure": "a calculated one from the Alexandria database"}, "values": {"host_band_gap_eV": 2.7, "stable_charges": [1, -1], "transition_levels": [{"charges": "+1/-1", "above_valence_band_eV": 0.58, "below_conduction_band_eV": 2.12}]}, "ground_state": {"method": "r²SCAN+rVV10", "program": "our DFT code", "energy_above_hull_meV_per_atom": 17, "magnetic_order": "none"}, "notes_on_the_results": {"notes": ["VASP then ran HSE06 on three of the defect's structures and on the perfect cell, with the atoms held. Those are the states that were stable in r²SCAN or might become so, and the hybrid hasn't tested any other charge. The valence-band top is the perfect cell's highest level, moved by r²SCAN's step from its k-point to the true top, and the gap of 2.7 eV is HSE06's by our DFT code.", "As the Fermi level rises through the gap, the defect's charge goes from +1 to −1. (+1/−1) lies 0.58 eV above the valence-band top and 2.12 eV below the conduction-band bottom. It takes more than one electron at once (negative U), and there the charge 0 lies 0.42 eV higher.", "Counting from the valence-band top, the study from r²SCAN+rVV10's energies, in the same gap, has (+1/0) unsettled at 0.26 eV; (0/−1) at 0.52 eV. That study's energy at a charge of 0 isn't plain r²SCAN's, whose self-interaction tends to spread a carrier. The trapped hole's energy is taken from its orbital, as calculated in the same structure without that carrier.", "At a charge of −1, it has 4 S at 2.44 Å, where Cd had 4 S at 2.53 Å. At a charge of +1, it has 4 S at 2.31 to 2.44 Å, where Cd had 4 S at 2.53 Å, and lies 0.4 Å off the site, and 2 S atoms have moved 1.0 Å off their sites, and two S have formed a bond of 2.12 Å.", "With self-interaction taken out, the study in r²SCAN traps a hole 0.52 eV from the valence-band top, at a charge of 0. Methods can differ by half an eV or more on such a carrier, even on one structure.", "HSE06 often makes so wide a gap too narrow, by a few tenths of an eV or, in the widest, by over 2 eV, so levels may lie further from one edge or both than is given, and one just inside the true gap may be missed."]}, "run_times": {"this_property": ["Our DFT code, r²SCAN single point, 2 runs (8 atoms): 6 s (54 k-points) and 8 s (256 k-points) on 4 vCPUs (AMD EPYC).", "Our DFT code, r²SCAN single point with band energies, 3 runs (8 atoms): from 7 s (54 k-points, bands at 2 k-points) to 9 s (54 k-points, bands at 19 k-points) on 4 vCPUs (AMD EPYC), summing to 24 s.", "Our DFT code, HSE06 single point (8 atoms, 54 k-points): 14 s on 16 vCPUs (AMD EPYC).", "Our DFT code, r²SCAN DFPT Γ-point phonons, permittivity and Born charges with their ground state (8 atoms, 5×5×5 k-mesh, further k-points of its own for the field's response): 25 s on 16 vCPUs (AMD EPYC).", "pydefect, finite-size charge corrections, 21 runs: 2 to 3 s each on 4 vCPUs (AMD EPYC), summing to 51 s.", "Its runs, timed or not, include those on the perfect crystal, and the semilocal search for the defect's structures."]}}